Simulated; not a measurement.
{"material": "amorphous SiO₂/largely crystalline HfO₂ with an oxide layer of 50% Nb and 50% Tl", "family": "dipole layers between amorphous silica and largely crystalline hafnia", "design": {"dopant": "Nb", "codopant": "Tl", "share": 50}, "added_cations_1e14_per_cm2": {"Nb": 3.63, "Tl": 3.63}, "method": "Learned potentials made this structure. NEP89 quenched the two films, and PET-MAD relaxed them, and then, with every mass set to 25 u, melted the middle of the stack at 5000 K, held it at 3200 K for 4.5 ps, cooled it to 1400 K in 9 ps and then to 100 K, and relaxed it. r²SCAN at 500 eV (PAW, Γ point, dipole correction) then relaxed it for up to 12 steps, towards 0.12 eV/Å. Atoms tagged 0 stayed where the potentials put them, and those tagged 2 moved as one body. The undoped stacks' and crystalline oxides' values were calculated beforehand in the DFT code, with the same PAW files. A threshold shift is the vacuum step of a blank, which is the same stack with a layer of HfO₂, less this stack's.", "check_against_measurements": "This method missed its check: for six elements, differences between mean shifts were 0.32 V off, where 0.25 was allowed and predicting no change gives 0.44. That supports a large change's direction, and not its size. The other quantities are unchecked. No measured shift was compared for Nb. No measured shift was compared for Tl.", "limits": "There is no silicon channel, gate metal or fixed charge, and the layer was put at the interface by hand. The potentials have no explicit long-range electrostatics. PET-MAD's energies favour large dipoles more than r²SCAN's do, so it probably exaggerates differences between layers. The slab's free faces can set its gap. The melt's height is fixed by an assumed volume for each oxide, which the added thickness mostly repeats.", "note": "This is one small glass. Its step scatters from glass to glass by 0.6 to 1.2 V, depending on the layer, so only the mean of many is a prediction. A state's shares are as the DFT code divides it among the atoms, and another division would give other shares.", "zero_of_the_shifts": "The blank only adds HfO₂ to HfO₂, which should shift nothing, yet its vacuum step lies 0.26 ± 0.05 V from that of the stack with no layer, for an unknown cause. So the zero of these shifts is unsure by about that much, and those from the blank were mostly more negative than the measured ones.", "threshold_shift_of_all_cells_V": {"mean": -0.577, "standard_error": 0.077, "cells": 125, "mean_from_the_stack_with_no_layer": -0.313}, "r2SCAN": {"vacuum_step_hafnia_less_silica_eV": -1.451, "slab_gap_eV": 2.891, "highest_filled_state_shares": {"O": 0.63, "Si": 0.03, "Hf": 0.0, "Tl": 0.33, "Nb": 0.01}, "lowest_empty_state_shares": {"O": 0.32, "Si": 0.01, "Hf": 0.01, "Tl": 0.01, "Nb": 0.65}, "threshold_shift_V": 0.175, "largest_force_left_eV_per_angstrom": 0.106, "dopants": {"Nb": {"effective_coordination_number": 4.24, "oxygen_bond_angstrom": 1.893, "share_of_its_oxygens_on_Si": 0.27, "share_of_its_oxygens_on_Hf": 0.47}, "Tl": {"effective_coordination_number": 4.28, "oxygen_bond_angstrom": 2.74, "share_of_its_oxygens_on_Si": 0.36, "share_of_its_oxygens_on_Hf": 0.43}}, "Si_O_Si_bridges": 45, "oxygens_on_one_Si": 6, "O_O_bonds": 0}, "structure_from_the_learned_potentials": {"cell_angstrom": [10.5, 10.5, 30.0], "elements": "O O O O O O Si O Si Si Si O O O O O Si Si Si O O O O O O Si Si Si O O O Si O O O O Si O O O O Si O O O O Si Si O O Si Si O O Si O O O O O Si Si Si Si O O O Si O O O Si O O Hf O O Hf Hf Hf O O O Hf O O O O Hf O O O Hf O O Hf O O O O Hf O Hf O O Hf O O O O O O Hf Hf Hf O Hf Hf O O O Hf Hf O Hf O O O Hf O Hf O O O O O O O O Hf Hf O O Hf O Tl Tl Nb O O O O Tl O O O O O Nb Tl Nb Nb O O", "tags": "01000110010010111010110110011101111010000110111101110000110000011010101022221112112112212212212122211122122221112211111112221112121121212122221111111111111111111111", "positions_angstrom": [[2.609, 7.785, 8.478], [9.097, 3.158, 12.819], [5.663, 5.964, 8.694], [4.306, 8.141, 6.529], [8.296, 1.01, 6.366], [6.189, 6.955, 12.061], [8.307, 2.07, 13.754], [8.242, 5.737, 7.69], [5.286, 4.387, 8.628], [8.679, 3.622, 11.288], [10.488, 8.053, 6.643], [6.395, 3.799, 7.619], [3.365, 2.829, 11.905], [2.153, 3.563, 5.909], [7.929, 2.314, 10.659], [1.164, 9.675, 9.792], [3.431, 4.136, 10.941], [8.825, 5.439, 6.203], [1.288, 8.106, 9.338], [3.838, 4.085, 7.966], [4.419, 1.037, 10.237], [3.21, 5.451, 11.829], [0.274, 1.742, 6.199], [9.249, 1.446, 14.92], [5.513, 9.142, 13.423], [6.728, 1.001, 6.696], [0.624, 3.317, 6.444], [4.994, 0.158, 13.579], [7.689, 4.871, 11.382], [7.757, 7.009, 9.945], [6.477, 1.127, 8.324], [5.638, 0.302, 9.448], [8.989, 4.801, 18.868], [6.806, 10.388, 10.518], [4.887, 3.998, 10.172], [6.797, 8.0, 7.713], [0.776, 3.388, 9.578], [1.538, 8.068, 6.125], [9.853, 0.628, 8.394], [2.889, 5.972, 6.454], [6.051, 10.086, 6.272], [2.387, 6.879, 11.977], [0.947, 1.811, 9.981], [4.785, 4.361, 5.549], [3.484, 0.336, 12.856], [2.132, 4.113, 9.995], [4.135, 1.432, 11.786], [0.145, 0.423, 9.763], [9.567, 6.902, 5.905], [10.004, 3.959, 10.419], [5.02, 7.668, 12.901], [7.671, 6.528, 11.51], [9.976, 4.324, 5.874], [4.895, 9.647, 8.594], [7.15, 6.618, 8.507], [6.222, 2.207, 5.712], [1.452, 6.961, 13.254], [1.433, 7.212, 10.666], [7.487, 4.775, 5.44], [0.604, 3.731, 7.998], [3.409, 4.463, 6.432], [5.507, 8.925, 7.275], [6.265, 3.812, 5.998], [7.991, 0.768, 11.187], [3.666, 7.914, 12.032], [0.049, 7.833, 8.295], [9.467, 0.158, 10.846], [2.859, 7.511, 6.894], [8.856, 7.037, 12.427], [9.984, 9.557, 6.294], [8.001, 0.774, 12.813], [9.77, 0.587, 6.787], [8.93, 3.631, 22.546], [1.937, 8.882, 22.553], [7.18, 10.296, 23.031], [3.68, 1.236, 24.56], [10.493, 2.301, 20.368], [3.632, 0.831, 19.121], [1.935, 3.46, 20.375], [5.432, 2.383, 24.134], [4.471, 3.708, 15.442], [3.69, 10.075, 20.866], [3.685, 8.927, 24.511], [8.733, 7.965, 17.259], [4.662, 1.521, 17.43], [1.933, 6.16, 22.743], [7.183, 6.486, 24.555], [0.163, 7.539, 20.482], [7.182, 5.045, 23.03], [1.932, 3.632, 22.548], [6.786, 4.032, 17.052], [5.435, 3.629, 22.547], [3.681, 10.295, 23.034], [4.116, 6.157, 17.186], [8.932, 8.88, 22.549], [8.86, 3.566, 20.439], [0.183, 6.486, 24.557], [5.43, 0.908, 22.745], [7.182, 1.237, 24.556], [9.313, 9.813, 18.61], [0.331, 6.044, 19.078], [7.203, 1.34, 16.85], [8.931, 2.383, 24.131], [3.683, 3.678, 24.505], [7.179, 4.872, 20.894], [1.934, 7.631, 24.135], [1.932, 0.91, 22.745], [0.181, 1.238, 24.558], [3.684, 6.484, 24.556], [3.904, 2.285, 20.439], [0.25, 4.782, 20.882], [3.581, 4.794, 20.908], [0.182, 10.297, 23.034], [3.682, 5.045, 23.029], [9.008, 8.831, 20.411], [4.394, 8.981, 16.364], [5.615, 3.413, 20.497], [3.77, 6.072, 19.258], [7.266, 2.396, 20.109], [10.349, 6.832, 17.312], [5.206, 9.95, 18.794], [5.433, 7.632, 24.131], [1.932, 2.383, 24.133], [0.181, 8.928, 24.509], [7.063, 5.669, 18.534], [3.679, 7.541, 20.741], [7.18, 9.611, 20.881], [8.932, 0.907, 22.743], [1.967, 8.603, 20.404], [5.43, 8.88, 22.546], [5.364, 8.737, 20.421], [2.077, 7.244, 18.874], [5.433, 6.157, 22.741], [1.979, 2.024, 18.829], [7.18, 8.929, 24.506], [1.996, 10.012, 18.888], [7.182, 3.68, 24.507], [8.32, 7.378, 19.204], [0.179, 3.679, 24.504], [0.182, 5.047, 23.03], [8.933, 7.632, 24.134], [8.933, 6.159, 22.743], [0.196, 10.07, 20.882], [0.359, 0.752, 19.149], [1.937, 4.755, 18.863], [10.054, 5.639, 14.172], [1.789, 8.185, 16.057], [3.904, 5.538, 15.494], [2.155, 5.264, 15.398], [7.409, 6.602, 16.859], [5.292, 4.575, 18.954], [5.269, 0.695, 15.077], [10.32, 8.917, 12.985], [9.707, 9.354, 15.982], [10.088, 1.519, 17.458], [4.647, 6.728, 14.191], [5.574, 1.342, 12.566], [5.677, 7.081, 19.315], [6.016, 2.746, 16.124], [1.745, 2.771, 15.967], [5.554, 10.18, 16.841], [8.894, 0.461, 16.511], [7.071, 2.793, 14.511], [7.306, 9.424, 16.714]]}, "structure_after_r2SCAN": {"cell_angstrom": [10.5, 10.5, 30.0], "elements": "O O O O O O Si O Si Si Si O O O O O Si Si Si O O O O O O Si Si Si O O O Si O O O O Si O O O O Si O O O O Si Si O O Si Si O O Si O O O O O Si Si Si Si O O O Si O O O Si O O Hf O O Hf Hf Hf O O O Hf O O O O Hf O O O Hf O O Hf O O O O Hf O Hf O O Hf O O O O O O Hf Hf Hf O Hf Hf O O O Hf Hf O Hf O O O Hf O Hf O O O O O O O O Hf Hf O O Hf O Tl Tl Nb O O O O Tl O O O O O Nb Tl Nb Nb O O", "tags": "01000110010010111010110110011101111010000110111101110000110000011010101022221112112112212212212122211122122221112211111112221112121121212122221111111111111111111111", "positions_angstrom": [[2.609, 7.785, 8.478], [9.329, 3.037, 12.76], [5.663, 5.964, 8.694], [4.306, 8.141, 6.529], [8.296, 1.01, 6.366], [6.315, 6.938, 12.039], [8.611, 1.941, 13.739], [8.242, 5.737, 7.69], [5.286, 4.387, 8.628], [8.773, 3.57, 11.299], [10.488, 8.053, 6.643], [6.395, 3.799, 7.619], [3.455, 2.837, 11.959], [2.153, 3.563, 5.909], [7.997, 2.279, 10.67], [1.2, 9.682, 9.753], [3.481, 4.116, 10.95], [8.825, 5.439, 6.203], [1.297, 8.105, 9.342], [3.838, 4.085, 7.966], [4.473, 1.014, 10.306], [3.301, 5.468, 11.787], [0.274, 1.742, 6.199], [9.631, 1.245, 14.8], [5.716, 9.164, 13.343], [6.728, 1.001, 6.696], [0.624, 3.317, 6.444], [5.248, 0.186, 13.596], [7.784, 4.815, 11.457], [7.813, 6.942, 9.935], [6.477, 1.127, 8.324], [5.661, 0.289, 9.458], [9.509, 4.643, 18.886], [6.848, 10.366, 10.508], [4.924, 3.967, 10.166], [6.797, 8.0, 7.713], [0.811, 3.377, 9.57], [1.538, 8.068, 6.125], [9.853, 0.628, 8.394], [2.889, 5.972, 6.454], [6.051, 10.086, 6.272], [2.513, 6.904, 11.98], [0.962, 1.801, 9.973], [4.785, 4.361, 5.549], [3.685, 0.376, 12.996], [2.173, 4.072, 10.02], [4.258, 1.452, 11.861], [0.167, 0.414, 9.744], [9.567, 6.902, 5.905], [10.046, 3.974, 10.388], [5.18, 7.683, 12.886], [7.784, 6.476, 11.506], [9.976, 4.324, 5.874], [4.895, 9.647, 8.594], [7.15, 6.618, 8.507], [6.222, 2.207, 5.712], [1.618, 6.959, 13.289], [1.509, 7.26, 10.702], [7.487, 4.775, 5.44], [0.604, 3.731, 7.998], [3.409, 4.463, 6.432], [5.507, 8.925, 7.275], [6.265, 3.812, 5.998], [8.043, 0.731, 11.184], [3.803, 7.922, 12.045], [0.049, 7.833, 8.295], [9.506, 0.103, 10.824], [2.859, 7.511, 6.894], [8.99, 6.99, 12.395], [9.984, 9.557, 6.294], [8.111, 0.695, 12.814], [9.77, 0.587, 6.787], [9.446, 3.449, 22.548], [2.453, 8.7, 22.555], [7.697, 10.114, 23.033], [4.197, 1.054, 24.562], [10.973, 2.129, 20.309], [4.138, 0.663, 19.122], [2.446, 3.297, 20.365], [5.948, 2.201, 24.136], [4.974, 3.654, 15.49], [4.206, 9.921, 20.863], [4.202, 8.745, 24.513], [9.233, 7.824, 17.275], [5.187, 1.411, 17.472], [2.45, 5.978, 22.745], [7.699, 6.305, 24.557], [0.663, 7.381, 20.496], [7.698, 4.864, 23.032], [2.449, 3.45, 22.551], [7.327, 3.857, 17.141], [5.952, 3.447, 22.549], [4.198, 10.113, 23.036], [4.549, 6.058, 17.198], [9.448, 8.698, 22.551], [9.369, 3.395, 20.44], [0.7, 6.304, 24.56], [5.947, 0.726, 22.748], [7.699, 1.055, 24.558], [9.819, 9.639, 18.599], [0.838, 5.889, 19.086], [7.7, 1.173, 16.791], [9.448, 2.202, 24.133], [4.2, 3.496, 24.507], [7.692, 4.705, 20.901], [2.451, 7.449, 24.137], [2.449, 0.728, 22.747], [0.698, 1.056, 24.56], [4.2, 6.303, 24.558], [4.429, 2.115, 20.43], [0.766, 4.61, 20.89], [4.09, 4.625, 20.913], [0.699, 10.115, 23.036], [4.199, 4.864, 23.031], [9.521, 8.679, 20.407], [4.867, 8.879, 16.307], [6.118, 3.261, 20.495], [4.284, 5.93, 19.271], [7.764, 2.244, 20.097], [10.85, 6.693, 17.327], [5.69, 9.768, 18.758], [5.949, 7.45, 24.133], [2.449, 2.201, 24.135], [0.698, 8.746, 24.511], [7.585, 5.512, 18.558], [4.198, 7.397, 20.746], [7.691, 9.454, 20.883], [9.448, 0.725, 22.745], [2.471, 8.442, 20.402], [5.947, 8.698, 22.548], [5.875, 8.593, 20.41], [2.574, 7.076, 18.912], [5.949, 5.976, 22.743], [2.49, 1.855, 18.839], [7.696, 8.747, 24.508], [2.504, 9.844, 18.877], [7.699, 3.498, 24.509], [8.829, 7.219, 19.223], [0.696, 3.497, 24.506], [0.698, 4.865, 23.033], [9.449, 7.45, 24.136], [9.45, 5.977, 22.745], [0.71, 9.92, 20.869], [0.867, 0.581, 19.103], [2.436, 4.578, 18.86], [10.275, 5.555, 14.126], [2.197, 8.041, 15.883], [4.326, 5.457, 15.502], [2.594, 5.127, 15.39], [7.93, 6.442, 16.881], [5.789, 4.435, 18.966], [5.662, 0.638, 15.088], [10.406, 8.9, 12.949], [10.172, 9.172, 15.912], [10.646, 1.292, 17.356], [4.868, 6.748, 14.189], [5.739, 1.406, 12.567], [6.195, 6.93, 19.334], [6.465, 2.63, 16.211], [2.278, 2.638, 15.986], [6.042, 10.041, 16.804], [9.377, 0.29, 16.437], [7.467, 2.702, 14.576], [7.792, 9.263, 16.67]]}, "run_times": ["melt and quench of 2 cells with the learned potential PET-MAD, 64 runs (164 atoms): 2,164 to 11,485 s each on 4 vCPUs (AMD EPYC, Intel Xeon).", "r²SCAN relaxation, 126 runs (164 atoms): 118 to 1,470 s each on 16 vCPUs (AMD EPYC, Intel Xeon).", "HSE06 single point, 4 runs (164 atoms): 446 to 1,003 s each on 16 vCPUs (AMD EPYC, Intel Xeon)."]}